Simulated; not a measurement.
{"formula": "AgNb2O6", "space_group": "P2_1/c", "property": "Bader charges", "method": {"name": "r²SCAN, with Bader's analysis of the density", "program": "our DFT code", "known_error": "In our tests on over 100 crystals, our DFT code's and VASP's mean charges of an element differed by 0.01 e in the median, and by about 0.3 e at most, in perchlorates, where our DFT code's match a calculation with all the electrons."}, "notes": ["A Bader charge is not an oxidation state: in a salt it's usually smaller, and in an alloy it also counts how the atoms share the space.", "Our own script averages the atoms' charges, and gives any maximum of the density on a bond between two like atoms of a non-metal or metalloid to those atoms.", "The remaining notes are on the crystal's structure and ground state.", "r²SCAN can choose the wrong magnetic order, or give one to a crystal that really has none."], "caution": "The crystal's structure or ground state is in some doubt; see the notes after the results.", "structure": {"cell": {"a": 4.847, "b": 4.867, "c": 10.472, "beta": 115.19}, "sites": [["Ag", "2a", 0, 0, 0], ["Nb", "4e", 0.3241, -0.0117, 0.33], ["O", "4e", 0.028, 0.1841, 0.8182], ["O", "4e", 0.3171, 0.6793, 0.9968], ["O", "4e", 0.4125, 0.2545, 0.7004]], "relaxed_in": "r²SCAN", "starting_structure": "a calculated one from the Open Quantum Materials Database"}, "values": {"mean_charges_e": {"Ag": 1.09, "Nb": 2.88, "O": -1.14}, "mean_basin_volumes_Å3": {"Ag": 14.8, "Nb": 9.1, "O": 13.1}}, "ground_state": {"method": "r²SCAN", "program": "our DFT code", "energy_above_hull_meV_per_atom": 53, "magnetic_order": "antiferromagnetic"}, "notes_on_the_results": {"notes": ["The remaining notes are on the crystal's structure and ground state.", "Without a U, the gap in r²SCAN of a compound with moments on an open d shell can be several times too narrow."]}, "run_times": {"this_property": ["Our DFT code, r²SCAN single point with Bader charges (36 atoms, 200 k-points, spin-polarised): 77 s on 16 vCPUs (Intel Xeon)."]}}